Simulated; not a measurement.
{"formula": "Ni2PdSe6", "space_group": "C2/m", "property": "Bader charges", "method": {"name": "r²SCAN+rVV10, with Bader's analysis of the density", "program": "our DFT code", "known_error": "In our tests on over 100 crystals, our DFT code's and VASP's mean charges of an element differed by 0.01 e in the median, and by about 0.3 e at most, in perchlorates, where our DFT code's match a calculation with all the electrons."}, "notes": ["Sites are numbered by element in the order of the structure's list, and are given only where an element's atoms differ by 0.05 e or more.", "A Bader charge is not an oxidation state: in a salt it's usually smaller, and in an alloy it also counts how the atoms share the space.", "Our own script averages the atoms' charges, and gives any maximum of the density on a bond between two like atoms of a non-metal or metalloid to those atoms.", "Electrons between the atoms, as in an electride, count as an atom's unless the density has a maximum there."], "caution": "The crystal's structure or ground state is in some doubt; see the notes after the results.", "values": {"mean_charges_e": {"Ni": 0.49, "Pd": 0.26, "Se": -0.21}, "charges_of_unlike_sites_e": {"Se1": -0.21, "Se2": -0.23, "Se3": -0.17}, "mean_basin_volumes_Å3": {"Ni": 10.6, "Pd": 15.6, "Se": 21.9}}, "structure": {"cell": {"a": 11.696, "b": 3.604, "c": 8.019, "beta": 95.87}, "sites": [["Ni", "4i", 0.3306, 0, 0.6622], ["Pd", "2a", 0, 0, 0], ["Se", "4i", 0.0324, 0, 0.3154], ["Se", "4i", 0.305, 0, 0.3649], ["Se", "4i", 0.3512, 0, -0.0376]], "relaxed_in": "r²SCAN+rVV10", "starting_structure": "a calculated one from the Alexandria database"}, "ground_state": {"method": "r²SCAN+rVV10", "program": "our DFT code", "energy_above_hull_meV_per_atom": 11, "magnetic_order": "none"}, "notes_on_the_results": {"notes": ["The remaining notes are on the crystal's structure and ground state.", "The crystal's relaxation moved far from the starting structure."]}, "run_times": {"this_property": ["Our DFT code, r²SCAN+rVV10 single point with Bader charges (9 atoms, 588 k-points): 16 s on 16 vCPUs (AMD EPYC)."]}}